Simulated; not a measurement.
{"formula": "MnPd2Cu5", "space_group": "Pbam", "property": "altermagnetism and spin splitting", "method": {"name": "r²SCAN", "program": "The DFT code and BoltzTraP2 26.3.1", "known_error": "Its classing of a given order agreed with a second analysis for all 137 antiferromagnets in our tests, and r²SCAN overstated the largest splitting by 40% in the one metal that we set against photoemission (Yang et al., arXiv:2405.12575)."}, "notes": ["The remaining notes are on the crystal's structure and ground state.", "r²SCAN can give a metal moments that are too large, or that the real one lacks, and can choose the wrong order."], "values": {"is_altermagnet": true, "largest_spin_moment_within_a_sphere_μB": 4.03, "wave_type": "d", "mean_splitting_in_the_top_1_eV_of_filled_states_eV": 0.037, "mean_splitting_in_the_bottom_1_eV_of_empty_states_eV": 0.077, "largest_splitting_in_those_filled_states_eV": 0.52, "largest_spin_polarisation_of_a_current_percent": null, "is_clearly_below_other_sorts_of_order": true, "best_other_order_less_best_altermagnet_meV_per_magnetic_atom": 13}, "structure": {"cell": {"a": 5.261, "b": 10.508, "c": 3.703}, "sites": [["Mn", "2a", 0, 0, 0], ["Pd", "4h", 0.2482, 0.375, 0.5], ["Cu", "2c", 0, 0.5, 0], ["Cu", "4g", 0.0016, 0.7485, 0], ["Cu", "4h", 0.2455, 0.6281, 0.5]], "relaxed_in": "r²SCAN", "starting_structure": "a calculated one from the Alexandria database"}, "ground_state": {"method": "r²SCAN", "program": "dft", "energy_above_hull_meV_per_atom": 21, "magnetic_order": "antiferromagnetic"}, "notes_on_the_results": {"notes": ["In the calculated order, spins are parallel out to 5.26 Å, and opposed in all of the Mn–Mn pairs at 5.88 Å and in none at 6.43 Å. The real crystal's pattern can be another.", "It is an altermagnet, of d-wave type. No translation or inversion takes one spin's atoms to the other's, but a twofold screw rotation does. So the two spins' bands are split, with a sign that changes across two surfaces through Γ. Of the orders that were searched, the best that isn't an altermagnet lies 13 meV per Mn higher. That compares the best order of each sort on the structure and k-points of the search's rougher runs, and so leaves out what each gains by relaxing. An order that alternates from cell to cell is no altermagnet. For each of the 7 distinct ways to double the cell, the one that is most like this order was also run, with no atom moved from this order's own relaxed structure. The lowest of those, which alternates across the (010) planes, lies 23 meV per Mn higher. The energy that is given for the best other order counts the lowest of the doubled cells too.", "The splittings leave out spin–orbit coupling, and are between each band and the same band of the other spin at its k-point. A mean splitting is over a mesh of 1,009 k-points that is skewed to keep off the planes where symmetry allows no splitting. The largest splitting found in the top 1 eV of the filled states is 0.52 eV, between −0.09 and +0.43 eV from the Fermi level, at a point near k = (0.4, 0.2, 0.5). Bands are paired in order of energy, which understates a splitting where they cross. By BoltzTraP2, at 300 K and with one relaxation time for both spins, a current is polarised by 4% at most, which is less than the k-mesh resolves. Here k is in the reciprocal axes of the conventional cell."]}, "run_times": {"this_property": ["r²SCAN single point with band energies, 2 runs (16 atoms, 420 k-points, bands at 252 k-points, spin-polarised): 80 to 88 s each on 16 vCPUs (Intel Xeon).", "BoltzTraP2, band interpolation and Boltzmann transport for one spin (16 atoms, 8 bands, 281 irreducible k-points): 2 s on 16 vCPUs (AMD EPYC).", "r²SCAN single point, 8 runs (spin-polarised): from 15 s (16 atoms, 192 k-points) to 1.7 min (32 atoms, 96 k-points) on 16 vCPUs, summing to 9.2 min.", "Together these used 3.2 vCPU-hours."]}}